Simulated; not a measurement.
{"material": "amorphous AlN", "defect": "interstitial Li", "method": "These results are calculated by density functional theory, in the hybrid HSE06 unless a key names another functional. The film is modelled by 6 periodic cells, with no surface, which were chosen from 12 for a low energy and a wide gap. First the learned potential PET-MAD-S 1.6 quenched them from the melt at about 100 K/ps, with springs to keep hot anions from pairing. r²SCAN then aged each by keeping whichever of over 100 local disturbances lowered it, and r²SCAN+rVV10 relaxed it to zero stress. Plain r²SCAN then relaxed its atoms once more. Each site is a random hollow of a cell. The film only relaxes about the defect, and isn't melted or annealed with it, so an impurity that was there during growth may be bonded otherwise. The search can move the defect by a bond or more, and to another place at each charge. Our plane-wave PAW DFT code relaxed each charge at fixed volume and spin, first in r²SCAN (500 eV) from distorted starts and from the neighbouring charges' structures, and then in HSE06 (450 eV) from the best of those, at the k-point (¼, ¼, ¼), with Γ too for the band edges. Spin–orbit coupling and zero-point motion are left out. Charged cells have Kumagai and Oba's correction, and vertical levels that of Gake et al., both in our own code, with the film's dielectric constants from perturbation theory in r²SCAN, at Γ in one to three of its cells. A carrier that is trapped away from the defect gets a point charge of its own, even in a neutral cell. With a distant carrier the correction is rough, and can be off by more than the error stated below.", "known_error": "In our tests, mostly on vacancies, H and main-group guests in oxides and nitrides, a site's thermodynamic level in HSE06 moved by 0.05 eV in VASP at the same structures (root mean square), by 0.2 in a cell four times as large, and by 0.2 with 60% more starts, which moved a mean of six sites by 0.1. Most hardly moved, and a few by 1 eV or more. Those starts moved HSE06's vertical levels by 0.4 eV, and formation energies in both HSE06 and r²SCAN by 0.2, apart from two sites in Si₃N₄. Where we compared them, HSE06's gaps of such cells lay from about 1.5 eV under measured ones (SiO₂ and AlN) to about 1 over (Nb₂O₅), so whether a level near an edge is in a real film's gap isn't settled.", "check_against_measurements": "We found no measured level of an identified defect in an amorphous nitride. In HSE06, eleven vertical levels in amorphous oxides were 0.9 eV from measured absorption, photoemission and detrapping energies (root mean square), which misses our bar of 0.6, though an absorption also has the attraction that these leave out. The error in a change was 1.2 eV, against 2.1 for predicting none. HSE06's thermodynamic levels in two silicate glasses failed against redox potentials in melts: under 80% of pairs were in order, and changes were worse than predicting none. A melt compensates each charge and these cells don't, and the errors follow the defect's charge, by about 1 eV for each unit.", "definitions": "A level is the Fermi level at which two relaxed charges are equal in energy, whatever barrier lies between them. A vertical level keeps the atoms of its first charge, and has no attraction between electron and hole. Each method's edges are its own highest filled and lowest empty levels of the same cell with nothing added. They can be tail states, and they and the film's own traps can lie on the miscoordinated atoms that a fast quench leaves. U is the level at which a charge gains an electron less that at which it loses one. It is given only at sites where every carrier is on or beside the defect, and the spin on the Li changes in both steps with no bond between anions made or broken, so its mean needn't be the difference of the mean levels. A carrier counts as spread if under about half of it lies in a sphere of 15 atoms' volume. So small a cell can't hold a shallow, hydrogen-like state. A state with no unpaired electron is spin-restricted. Each method has its own state of each charge, which is the lowest that it found, except that one with a spread carrier has to be 0.7 eV lower to count, and one with a carrier trapped elsewhere 0.5 eV. Charges that weren't tried can be lower, as the film itself can trap further carriers. A bond is any contact within 0.45 Å of the covalent radii's sum that no third atom bridges at over 80°. But two cations, or two anions, that have two N or O neighbours in common count as bonded only if they share a filled orbital near the gap. Formation energies have the Fermi level at the method's own valence edge, and exchange atoms with bcc Li. They leave out what the glass itself gained, where undoing the defect shows a gain. If the Li held all the change, its formal valence would be the charge. An atom's spin or share is that in its Voronoi cell. Where a state lists contacts between the film's cations, two that have an N or O neighbour in common appear only if they share a filled orbital near the gap. A real bond can be missing from that list.", "charges_tried": ["+1", "0"], "site": "2 of 6", "place_angstrom": [3.01, 1.67, 1.09], "the_host_cells_atoms_by_number_of_bonds_in_r2scan": {"Al": {"4": 53, "5": 1}, "N": {"3": 3, "4": 47, "5": 4}}, "structure_before_relaxing_made_from_the_r2scan_host": {"lattice_angstrom": [[10.742, 0.172, 0.075], [0.171, 10.471, 0.019], [0.075, 0.019, 10.5]], "positions_angstrom": {"Al1": [9.69, 9.72, 7.01], "Al2": [7.96, 9.55, 8.85], "Al3": [1.44, 8.72, 1.85], "Al4": [10.16, 3.33, 4.6], "Al5": [1.28, 1.57, 2.38], "Al6": [2.78, 4.2, 3.59], "Al7": [6.83, 9.28, 5.99], "Al8": [10.4, 0.65, 5.07], "Al9": [3.72, 4.51, 6.25], "Al10": [6.94, 7.58, 0.32], "Al11": [4.84, 2.05, 5.24], "Al12": [8.0, 5.12, 9.97], "Al13": [9.15, 7.67, 5.15], "Al14": [3.3, 7.26, 6.69], "Al15": [6.4, 3.87, 7.47], "Al16": [8.23, 5.8, 2.76], "Al17": [6.17, 9.57, 2.76], "Al18": [10.28, 2.61, 10.4], "Al19": [5.05, 0.64, 0.09], "Al20": [1.23, 2.84, 7.43], "Al21": [0.98, 8.17, 5.29], "Al22": [10.29, 7.04, 7.98], "Al23": [7.89, 0.33, 0.85], "Al24": [9.66, 4.16, 7.92], "Al25": [7.35, 6.65, 7.87], "Al26": [6.03, 6.6, 5.17], "Al27": [0.75, 3.98, 2.06], "Al28": [9.0, 8.18, 1.91], "Al29": [2.38, 1.64, 5.2], "Al30": [8.74, 3.0, 1.98], "Al31": [2.7, 0.1, 10.37], "Al32": [10.61, 9.78, 9.91], "Al33": [7.98, 2.14, 9.49], "Al34": [5.94, 2.25, 2.35], "Al35": [1.61, 10.34, 7.5], "Al36": [5.25, 5.43, 2.08], "Al37": [3.67, 3.27, 0.72], "Al38": [10.5, 6.81, 0.25], "Al39": [5.08, 8.67, 8.66], "Al40": [6.81, 4.18, 4.36], "Al41": [0.39, 6.34, 3.15], "Al42": [6.09, 0.75, 7.74], "Al43": [3.8, 10.45, 2.84], "Al44": [4.26, 8.19, 0.99], "Al45": [1.86, 4.78, 9.13], "Al46": [0.87, 5.23, 5.67], "Al47": [8.82, 1.64, 6.78], "Al48": [7.56, 1.15, 4.05], "Al49": [3.49, 7.35, 3.75], "Al50": [4.03, 9.53, 5.79], "Al51": [2.53, 5.95, 1.22], "Al52": [3.65, 2.29, 8.17], "Al53": [4.74, 5.85, 9.6], "Al54": [2.29, 7.85, 9.4], "N55": [0.79, 4.61, 3.87], "N56": [3.53, 5.72, 2.81], "N57": [0.39, 3.41, 9.02], "N58": [9.34, 7.14, 3.39], "N59": [7.48, 7.48, 6.11], "N60": [5.32, 9.75, 7.14], "N61": [4.55, 7.74, 5.32], "N62": [1.57, 7.81, 3.53], "N63": [0.93, 6.51, 9.1], "N64": [2.83, 3.93, 7.79], "N65": [2.39, 3.09, 2.1], "N66": [3.68, 1.76, 9.99], "N67": [10.7, 3.88, 6.39], "N68": [8.13, 2.98, 7.82], "N69": [7.93, 10.48, 7.16], "N70": [1.64, 9.71, 9.27], "N71": [3.88, 7.24, 8.48], "N72": [10.51, 8.65, 0.97], "N73": [5.34, 3.69, 1.46], "N74": [2.52, 7.71, 0.72], "N75": [2.37, 1.4, 7.1], "N76": [3.26, 4.91, 10.36], "N77": [5.11, 0.66, 1.93], "N78": [10.51, 0.79, 7.04], "N79": [9.68, 8.77, 8.57], "N80": [5.3, 2.29, 7.2], "N81": [2.29, 8.91, 6.43], "N82": [6.5, 5.85, 3.45], "N83": [7.02, 9.94, 4.32], "N84": [5.84, 4.86, 5.97], "N85": [10.11, 9.33, 5.25], "N86": [6.37, 5.2, 8.84], "N87": [0.86, 1.57, 4.19], "N88": [4.47, 8.69, 2.73], "N89": [8.46, 3.47, 0.13], "N90": [6.22, 2.47, 4.19], "N91": [2.58, 5.88, 5.79], "N92": [8.96, 5.8, 8.41], "N93": [6.87, 8.1, 9.02], "N94": [9.37, 0.86, 10.11], "N95": [3.4, 3.2, 4.99], "N96": [10.62, 6.93, 6.13], "N97": [10.56, 2.64, 1.69], "N98": [3.75, 0.51, 4.64], "N99": [8.46, 6.46, 0.81], "N100": [8.97, 1.82, 4.99], "N101": [5.36, 6.72, 0.66], "N102": [0.66, 5.66, 1.41], "N103": [6.74, 0.72, 9.64], "N104": [7.73, 1.5, 2.19], "N105": [7.48, 9.09, 1.38], "N106": [2.2, 10.48, 1.74], "N107": [8.65, 4.13, 3.47], "N108": [4.48, 9.54, 10.19], "Li109": [3.01, 1.67, 1.09]}}, "gap_in_hse06_ev": 3.49, "gap_in_r2scan_ev": 2.74, "levels": [{"charges": "+1/0", "above_valence_edge_in_hse06_ev": 3.07, "below_conduction_edge_in_hse06_ev": 0.42, "above_valence_edge_in_r2scan_ev": 2.41, "notes_on_hse06": ["Here a carrier lies mainly on the film's atoms beyond the defect's first neighbours at charge 0, in a trap that the film has anyway or that the defect made."]}], "states_in_hse06": [{"charge": "+1", "unpaired_electrons": 0, "lowest_of_the_charges_tried_at_fermi_levels": "below 3.07 eV", "formation_energy_in_r2scan_ev": -1.8, "correction_included_in_hse06_ev": 0.23, "bonds_of_the_added_Li": "N at 1.90, N at 1.98, N at 2.15, N at 2.39, Al at 2.88 Å", "unpaired_electrons_tried_in_either_method": [0], "starts": {"HSE06": 1, "r²SCAN": 7}, "largest_force_ev_per_angstrom": 0.022, "relaxed_positions_of_atoms_that_moved_over_0.15_angstrom": {"Al6": [2.66, 4.55, 3.91], "Al34": [6.1, 2.21, 2.26], "N91": [2.61, 5.76, 5.68], "Li109": [4.06, 2.8, 3.11]}}, {"charge": "0", "unpaired_electrons": 1, "carriers": "some trapped elsewhere in the film", "lowest_of_the_charges_tried_at_fermi_levels": "above 3.07 eV", "formation_energy_in_r2scan_ev": 0.62, "bonds_of_the_added_Li": "N at 1.93, N at 2.02, N at 2.20, N at 2.37, Al at 2.76 Å", "shortest_new_or_shortened_unbridged_contacts_between_the_films_cations": ["Al2–Al23 at 2.64 Å"], "atoms_with_most_spin": [{"atom": "Al2", "spin": 0.32, "from_the_added_atom_angstrom": 7.1, "bonds": "N at 1.84, N at 1.89, N at 1.97, Al at 2.64 Å"}, {"atom": "Al23", "spin": 0.17, "from_the_added_atom_angstrom": 5.1, "bonds": "N at 1.88, N at 1.94, N at 2.01, N at 2.11, Al at 2.64 Å"}], "unpaired_electrons_tried_in_either_method": [1], "starts": {"HSE06": 2, "r²SCAN": 14}, "largest_force_ev_per_angstrom": 0.008, "relaxed_positions_of_atoms_that_moved_over_0.15_angstrom": {"Al2": [8.06, 9.43, 8.92], "Al6": [2.68, 4.46, 3.82], "Al23": [7.92, 0.2, 0.72], "Al34": [6.12, 2.2, 2.24], "N91": [2.62, 5.77, 5.69], "N94": [9.46, 0.98, 10.07], "N103": [6.68, 0.87, 9.69], "N105": [7.39, 9.04, 1.51], "Li109": [4.07, 2.65, 3.1]}}]}